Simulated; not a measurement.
{"series": "Capture at the (-1/-2) level of O_i in crystalline InGaZnO₄, with Ga and Zn ordered in rows, alone and with a neighbouring defect", "what_changes": "the neighbour", "about": "These values are gathered from the members' own records, and the series may have further members that aren't given here. A pair of members is compared in the methods that have both. The methods disagree on it if two put it in opposite orders, each by more than any stated margin, and it's otherwise too close to tell if one is within that margin. Signs are counted likewise. A percentage is null where the mean size is within the margin. Agreement between methods doesn't show that they're right.", "quantities": [{"quantity": "the level above the valence band, in eV", "methods_and_checks": ["DFT, in supercells of 120 to 224 sites, with the screened hybrid HSE06, r²SCAN with 1/ε∞ of exact exchange (DD-r²SCAN), the middle-range hybrid HISS and plain r²SCAN. Each has its own band edges and its own curves, along the line between the two charges' minima. A small v is a vacancy. HSE06's levels passed their lab check, missing 55 measured ones, mostly in Si, Ge and GaN, by 0.13 eV on average (10% of the gap), while HISS's and r²SCAN's failed it. HSE06's differences within a host missed by 0.14 eV, nearly their own mean size, its only three in oxides were about 0.4 eV too shallow, and no gate oxide or silicon nitride was checked."], "members": [{"member": "O_i", "note": "-1 is never the stable charge. Its own record has further notes.", "HSE06": 2.26, "DD-r²SCAN": 2.87, "HISS": 2.78, "r²SCAN": 1.41}, {"member": "O_i–O_i", "note": "-1 is never the stable charge. Its own record has further notes.", "HSE06": 2.02, "DD-r²SCAN": 2.64, "HISS": 2.53}, {"member": "Mg_Zn–O_i", "note": "-1 is never the stable charge. Its own record has further notes.", "HSE06": 2.23, "DD-r²SCAN": 2.83, "HISS": 2.73, "r²SCAN": 1.37}, {"member": "Al_Ga–O_i", "note": "-1 is never the stable charge. Its own record has further notes.", "HSE06": 2.38, "DD-r²SCAN": 3.01, "HISS": 2.92, "r²SCAN": 1.53}], "agreement": {"margin": 0.03, "all methods": {"on_each_member's_sign": {"agree": 4, "disagree": 0}, "on_each_pair's_order": {"agree": 5, "disagree": 0}}, "DD-r²SCAN against HSE06": {"on_each_member's_sign": {"agree": 4, "disagree": 0}, "on_each_pair's_order": {"agree": 5, "disagree": 0}, "mean_difference": 0.615, "mean_absolute_difference_as_percent_of_the_mean_size": 27.7, "mean_absolute_difference_in_changes_between_members_as_percent_of_their_mean_size": 9.0}, "HISS against HSE06": {"on_each_member's_sign": {"agree": 4, "disagree": 0}, "on_each_pair's_order": {"agree": 5, "disagree": 0}, "mean_difference": 0.517, "mean_absolute_difference_as_percent_of_the_mean_size": 23.3, "mean_absolute_difference_in_changes_between_members_as_percent_of_their_mean_size": 11.7}, "r²SCAN against HSE06": {"on_each_member's_sign": {"agree": 3, "disagree": 0}, "on_each_pair's_order": {"agree": 2, "disagree": 0}, "mean_difference": -0.853, "mean_absolute_difference_as_percent_of_the_mean_size": 37.3, "mean_absolute_difference_in_changes_between_members_as_percent_of_their_mean_size": 6.7}}}, {"quantity": "the mean of the two charges' relaxation energies, in eV", "methods_and_checks": ["DFT, in supercells of 120 to 224 sites, with the screened hybrid HSE06, r²SCAN with 1/ε∞ of exact exchange (DD-r²SCAN), the middle-range hybrid HISS and plain r²SCAN. Each has its own band edges and its own curves, along the line between the two charges' minima. A small v is a vacancy. These missed their lab check: 20 in HSE06, mostly in GaN, were too large by 0.17 eV on average (53% of their mean), as an offset and not a factor, though changes within a host were good to 28%."], "members": [{"member": "O_i", "note": "-1 is never the stable charge. Its own record has further notes.", "HSE06": 1.51, "DD-r²SCAN": 1.63, "HISS": 1.75, "r²SCAN": 1.17}, {"member": "O_i–O_i", "note": "-1 is never the stable charge. Its own record has further notes.", "HSE06": 1.19, "DD-r²SCAN": 1.32, "HISS": 1.42}, {"member": "Mg_Zn–O_i", "note": "-1 is never the stable charge. Its own record has further notes.", "HSE06": 1.7, "DD-r²SCAN": 1.83, "HISS": 1.96, "r²SCAN": 1.33}, {"member": "Al_Ga–O_i", "note": "-1 is never the stable charge. Its own record has further notes.", "HSE06": 1.6, "DD-r²SCAN": 1.72, "HISS": 1.85, "r²SCAN": 1.25}], "agreement": {"margin": 0.03, "all methods": {"on_each_member's_sign": {"agree": 4, "disagree": 0}, "on_each_pair's_order": {"agree": 6, "disagree": 0}}, "DD-r²SCAN against HSE06": {"on_each_member's_sign": {"agree": 4, "disagree": 0}, "on_each_pair's_order": {"agree": 6, "disagree": 0}, "mean_difference": 0.125, "mean_absolute_difference_as_percent_of_the_mean_size": 8.3, "mean_absolute_difference_in_changes_between_members_as_percent_of_their_mean_size": 2.5}, "HISS against HSE06": {"on_each_member's_sign": {"agree": 4, "disagree": 0}, "on_each_pair's_order": {"agree": 6, "disagree": 0}, "mean_difference": 0.245, "mean_absolute_difference_as_percent_of_the_mean_size": 16.3, "mean_absolute_difference_in_changes_between_members_as_percent_of_their_mean_size": 6.2}, "r²SCAN against HSE06": {"on_each_member's_sign": {"agree": 3, "disagree": 0}, "on_each_pair's_order": {"agree": 3, "disagree": 0}, "mean_difference": -0.353, "mean_absolute_difference_as_percent_of_the_mean_size": 22.0, "mean_absolute_difference_in_changes_between_members_as_percent_of_their_mean_size": 15.8}}}, {"quantity": "the classical barrier to capturing an electron, in eV, where the level is in the gap and the curves give one under 2.5", "methods_and_checks": ["DFT, in supercells of 120 to 224 sites, with the screened hybrid HSE06, r²SCAN with 1/ε∞ of exact exchange (DD-r²SCAN), the middle-range hybrid HISS and plain r²SCAN. Each has its own band edges and its own curves, along the line between the two charges' minima. A small v is a vacancy. These missed their lab check: half of 16 in HSE06 were 0.12 to 2.3 eV where the measured activation energy is under 0.09, so a high one doesn't show that the real capture is slow."], "members": [{"member": "O_i", "note": "-1 is never the stable charge. Its own record has further notes.", "DD-r²SCAN": 0.06, "HISS": 0.07}, {"member": "O_i–O_i", "note": "-1 is never the stable charge. Its own record has further notes.", "HSE06": 0.02, "DD-r²SCAN": 0.0, "HISS": 0.0}, {"member": "Mg_Zn–O_i", "note": "-1 is never the stable charge. Its own record has further notes.", "DD-r²SCAN": 0.08, "HISS": 0.09}, {"member": "Al_Ga–O_i", "note": "-1 is never the stable charge. Its own record has further notes."}]}, {"quantity": "the classical barrier to capturing a hole, in eV, where the level is in the gap and the curves give one under 2.5", "methods_and_checks": ["DFT, in supercells of 120 to 224 sites, with the screened hybrid HSE06, r²SCAN with 1/ε∞ of exact exchange (DD-r²SCAN), the middle-range hybrid HISS and plain r²SCAN. Each has its own band edges and its own curves, along the line between the two charges' minima. A small v is a vacancy. These missed their lab check: half of 16 in HSE06 were 0.12 to 2.3 eV where the measured activation energy is under 0.09, so a high one doesn't show that the real capture is slow."], "members": [{"member": "O_i", "note": "-1 is never the stable charge. Its own record has further notes. HSE06's is not found, as the level stops moving. HISS's and r²SCAN's rest on an extended curve."}, {"member": "O_i–O_i", "note": "-1 is never the stable charge. Its own record has further notes. HSE06's, DD-r²SCAN's and HISS's rest on an extended curve."}, {"member": "Mg_Zn–O_i", "note": "-1 is never the stable charge. Its own record has further notes. HSE06's, DD-r²SCAN's, HISS's and r²SCAN's rest on an extended curve.", "r²SCAN": 0.06}, {"member": "Al_Ga–O_i", "note": "-1 is never the stable charge. Its own record has further notes. HSE06's, DD-r²SCAN's, HISS's and r²SCAN's rest on an extended curve."}]}]}